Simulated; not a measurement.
{"formula": "Y4GeAsTe2", "space_group": "P2/m", "property": "electric field gradients and quadrupole couplings", "method": {"name": "r²SCAN+rVV10", "program": "dft", "known_error": "In our tests on 74 crystals, 83 quadrupole couplings of various elements lay typically 10% from the measured ones, and within 25% four times in five, though small ones can be far off."}, "notes": ["The gradients are for atoms at rest. Vzz is the tensor's principal value of largest size. A coupling is the size of eQVzz/h, for the isotope's tabulated quadrupole moment Q (Stone, IAEA, INDC(NDS)-0833, 2021). A site's number counts its element's sites in the structure's order.", "Spin–orbit coupling is left out, which can move the gradients at and beside Te. In our tests it moved some heavy elements' by next to nothing, and Bi's in Bi₂Se₃ by over half."], "caution": "Some of these results are doubtful; see the notes after them.", "structure": {"cell": {"a": 7.291, "b": 4.211, "c": 7.44, "beta": 108.99}, "sites": [["Y", "2m", 0.2573, 0, 0.7806], ["Y", "2n", 0.2369, 0.5, 0.2197], ["Ge", "1a", 0, 0, 0], ["As", "1e", 0.5, 0.5, 0], ["Te", "1f", 0, 0.5, 0.5], ["Te", "1g", 0.5, 0, 0.5]], "relaxed_in": "r²SCAN+rVV10", "starting_structure": "a calculated one from the Alexandria database"}, "values": {"sites": {"Y1": {"Vzz_1e21_V_per_m2": -1.72, "asymmetry": 0.22}, "Y2": {"Vzz_1e21_V_per_m2": 1.51, "asymmetry": 0.5}, "Ge": {"Vzz_1e21_V_per_m2": 0.92, "asymmetry": 0.36, "isotope": "73Ge", "quadrupole_coupling_size_MHz": 4.38, "highest_NQR_line_MHz": 0.722}, "As": {"Vzz_1e21_V_per_m2": 1.01, "asymmetry": 0.9, "Vzz_axis": "at 56° to its shortest bond (to Y)", "isotope": "75As", "quadrupole_coupling_size_MHz": 7.61, "highest_NQR_line_MHz": 4.29}, "Te1": {"Vzz_1e21_V_per_m2": 2.04, "asymmetry": 0.7}, "Te2": {"Vzz_1e21_V_per_m2": 2.37, "asymmetry": 0.04}}}, "ground_state": {"method": "r²SCAN+rVV10", "program": "dft", "energy_above_hull_meV_per_atom": 0, "magnetic_order": "none"}, "notes_on_the_results": {"notes": ["By Löwdin's projections, As's p orbital along the axis of Vzz holds 1.38 electrons, and the two across it 1.36 each on average. These counts move charge from anions to cations, so they compare only between sites with like neighbours, and to about 0.03 electron. In our tests an imbalance of under 0.2 electron followed the gradient poorly.", "At Y1, Y2, Ge, Te1 and Te2, a coarser mesh of k-points may change the gradient by up to a quarter, or by 0.04 × 10²¹ V/m² where it is small.", "Where the asymmetry is near 1, Vzz's sign and axis say little."]}, "run_times": {"this_property": ["r²SCAN+rVV10 single point with electric field gradients, 2 runs (8 atoms): 21 s (864 k-points) and 33 s (1,760 k-points) on 16 vCPUs (AMD EPYC).", "r²SCAN+rVV10 single point (8 atoms, 384 k-points): 17 s on 16 vCPUs (AMD EPYC).", "Together these used 19 vCPU-minutes."]}}